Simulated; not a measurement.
{"material": "amorphous SiO₂/largely crystalline HfO₂ with an oxide layer of 75% Sr and 25% Zr", "family": "dipole layers between amorphous silica and largely crystalline hafnia", "design": {"dopant": "Sr", "codopant": "Zr", "share": 25}, "added_cations_1e14_per_cm2": {"Sr": 5.44, "Zr": 1.81}, "method": "Learned potentials made this structure. NEP89 quenched the two films, and PET-MAD relaxed them, and then, with every mass set to 25 u, melted the middle of the stack at 5000 K, held it at 3200 K for 4.5 ps, cooled it to 1400 K in 9 ps and then to 100 K, and relaxed it. r²SCAN at 500 eV (PAW, Γ point, dipole correction) then relaxed it for up to 12 steps, towards 0.12 eV/Å. Atoms tagged 0 stayed where the potentials put them, and those tagged 2 moved as one body. The undoped stacks' and crystalline oxides' values were calculated beforehand in the DFT code, with the same PAW files. A threshold shift is the vacuum step of a blank, which is the same stack with a layer of HfO₂, less this stack's.", "check_against_measurements": "This method missed its check: for six elements, differences between mean shifts were 0.32 V off, where 0.25 was allowed and predicting no change gives 0.44. That supports a large change's direction, and not its size. The other quantities are unchecked. Measured with Sr alone, in other stacks: the most negative of five caps of unknown dose (Kirsch et al., Applied Physics Letters, 2008), whose shifts were 0.25 to 0.6 V in size (Sivasubramani et al., VLSI Symposium 2007). No measured shift was compared for Zr.", "limits": "There is no silicon channel, gate metal or fixed charge, and the layer was put at the interface by hand. The potentials have no explicit long-range electrostatics. PET-MAD's energies favour large dipoles more than r²SCAN's do, so it probably exaggerates differences between layers. The slab's free faces can set its gap. The melt's height is fixed by an assumed volume for each oxide, which the added thickness mostly repeats.", "note": "This is one small glass. Its step scatters from glass to glass by 0.6 to 1.2 V, depending on the layer, so only the mean of many is a prediction. A state's shares are as the DFT code divides it among the atoms, and another division would give other shares.", "zero_of_the_shifts": "The blank only adds HfO₂ to HfO₂, which should shift nothing, yet its vacuum step lies 0.26 ± 0.05 V from that of the stack with no layer, for an unknown cause. So the zero of these shifts is unsure by about that much, and those from the blank were mostly more negative than the measured ones.", "threshold_shift_of_all_cells_V": {"mean": -1.057, "standard_error": 0.075, "cells": 128, "mean_from_the_stack_with_no_layer": -0.793}, "r2SCAN": {"vacuum_step_hafnia_less_silica_eV": 0.975, "slab_gap_eV": 2.8, "highest_filled_state_shares": {"O": 0.94, "Si": 0.0, "Hf": 0.05, "Sr": 0.0, "Zr": 0.0}, "lowest_empty_state_shares": {"O": 0.67, "Si": 0.25, "Hf": 0.0, "Sr": 0.08, "Zr": 0.0}, "threshold_shift_V": -2.205, "largest_force_left_eV_per_angstrom": 0.085, "dopants": {"Sr": {"effective_coordination_number": 4.85, "oxygen_bond_angstrom": 2.515, "share_of_its_oxygens_on_Si": 0.46, "share_of_its_oxygens_on_Hf": 0.62}, "Zr": {"effective_coordination_number": 5.49, "oxygen_bond_angstrom": 2.095, "share_of_its_oxygens_on_Si": 0.18, "share_of_its_oxygens_on_Hf": 0.82}}, "Si_O_Si_bridges": 43, "oxygens_on_one_Si": 10, "O_O_bonds": 0}, "structure_from_the_learned_potentials": {"cell_angstrom": [10.5, 10.5, 29.0], "elements": "O Si O O Si Si O O O O O Si O Si O Si O O Si O O O O Si Si O Si O Si O Si O O O Si Si O O Si O O O Si O Si O Si Si Si O O O Si Si O O O Si O O O O O O O Si O O O O O O O O O Hf Hf O O O O O O O O Hf O O O O O O O Hf O O O O O O Hf Hf O O O O Hf O Hf Hf O O O Hf Hf O O O O Hf O O O Hf O Hf O O O Hf Hf Hf O Hf O Hf O Hf Hf Hf Hf O O Hf Sr O O O Zr O Sr Sr Sr Zr O Sr O O O O Sr O", "tags": "100000110010011000101101101111001010101110010001001100001110001000001010212211122222122112221212211112211111122111121221112122222222221111221111111111111111111111", "positions_angstrom": [[7.296, 4.245, 12.674], [5.124, 1.172, 6.205], [5.323, 3.706, 8.543], [8.865, 1.651, 5.908], [7.66, 2.62, 6.426], [10.136, 1.412, 6.878], [7.753, 0.341, 11.964], [3.745, 0.487, 10.388], [8.237, 4.099, 6.174], [4.528, 6.225, 8.549], [1.318, 8.296, 12.867], [8.641, 9.618, 8.034], [7.549, 8.554, 5.183], [3.515, 1.105, 11.932], [3.068, 2.693, 11.865], [0.167, 6.698, 8.569], [8.772, 8.165, 7.332], [3.753, 8.69, 9.01], [2.855, 9.991, 9.425], [9.89, 0.076, 7.756], [9.626, 4.251, 10.186], [4.876, 0.886, 12.705], [0.75, 8.021, 7.772], [10.336, 5.388, 11.145], [1.26, 9.608, 11.989], [2.434, 0.303, 8.068], [8.271, 5.099, 13.593], [7.545, 6.5, 14.114], [2.23, 3.642, 10.873], [3.348, 4.375, 9.949], [5.025, 7.752, 8.593], [9.002, 6.321, 5.364], [6.526, 1.594, 10.139], [10.246, 2.674, 7.906], [9.028, 0.029, 13.068], [6.013, 2.256, 8.739], [10.269, 10.276, 12.064], [3.163, 4.462, 7.145], [10.183, 2.842, 9.538], [1.309, 4.814, 11.549], [8.245, 9.872, 9.606], [3.552, 1.296, 5.824], [1.809, 5.321, 6.843], [2.301, 0.244, 12.562], [9.44, 5.14, 6.392], [1.423, 5.681, 8.396], [2.34, 0.419, 6.458], [5.894, 6.856, 14.027], [8.935, 7.883, 5.724], [7.305, 10.165, 7.31], [1.622, 9.49, 10.36], [5.354, 2.971, 15.746], [4.047, 4.688, 8.537], [1.264, 8.144, 6.223], [5.156, 1.198, 7.842], [0.493, 4.634, 6.123], [6.1, 7.802, 9.777], [7.97, 0.772, 10.41], [9.223, 1.737, 10.196], [9.471, 5.82, 7.87], [0.996, 1.225, 6.053], [10.416, 8.448, 5.32], [9.505, 5.673, 12.534], [2.024, 6.709, 5.977], [6.22, 2.295, 5.714], [6.49, 9.203, 6.262], [7.465, 2.416, 8.031], [5.609, 8.139, 7.117], [10.344, 6.738, 10.178], [2.268, 9.375, 5.936], [1.225, 2.698, 10.015], [5.518, 10.246, 5.527], [4.424, 5.042, 23.767], [3.133, 1.044, 19.795], [6.908, 10.29, 22.0], [8.383, 3.291, 23.386], [7.422, 9.016, 15.696], [5.651, 8.393, 20.126], [7.042, 0.456, 15.808], [1.658, 3.288, 22.001], [4.426, 8.54, 23.764], [6.905, 3.292, 22.004], [9.63, 3.299, 21.799], [4.426, 1.54, 23.764], [6.809, 0.104, 18.774], [5.793, 5.042, 22.294], [4.383, 10.293, 21.807], [5.028, 3.252, 18.332], [6.064, 5.098, 20.187], [1.658, 6.787, 22.003], [1.984, 1.536, 23.814], [9.678, 1.543, 23.753], [0.508, 8.772, 20.112], [0.545, 5.038, 22.286], [1.386, 9.409, 17.496], [7.238, 8.542, 23.815], [1.983, 5.035, 23.816], [0.479, 1.361, 20.254], [3.236, 9.016, 19.458], [5.564, 1.761, 20.25], [1.53, 10.306, 19.322], [0.548, 8.537, 22.284], [4.38, 6.793, 21.808], [4.636, 6.656, 18.235], [8.566, 9.177, 13.827], [7.544, 2.738, 17.525], [6.912, 3.366, 19.522], [9.094, 1.295, 14.017], [8.491, 10.375, 19.801], [0.548, 1.537, 22.283], [7.239, 1.54, 23.814], [5.855, 8.444, 14.437], [8.38, 1.907, 19.981], [5.926, 1.566, 17.079], [3.592, 3.026, 19.797], [1.984, 8.539, 23.814], [9.817, 10.403, 18.412], [6.907, 6.79, 22.004], [1.661, 10.288, 21.998], [1.48, 5.016, 18.254], [10.197, 6.123, 17.361], [8.442, 8.123, 19.17], [9.676, 5.043, 23.76], [10.156, 3.122, 19.652], [9.678, 8.539, 23.755], [8.384, 6.789, 23.387], [4.378, 3.296, 21.809], [9.631, 6.792, 21.799], [7.236, 5.04, 23.817], [3.129, 3.287, 23.393], [8.384, 10.289, 23.384], [5.795, 1.54, 22.292], [9.634, 10.291, 21.799], [3.13, 10.287, 23.39], [9.264, 8.567, 16.382], [6.683, 7.09, 18.809], [4.503, 0.228, 17.584], [3.508, 6.977, 19.811], [3.13, 6.787, 23.393], [5.796, 8.541, 22.292], [4.852, 10.341, 19.576], [1.831, 3.06, 18.853], [0.455, 4.881, 20.136], [10.328, 8.116, 18.166], [10.292, 7.468, 14.4], [6.426, 8.224, 17.193], [3.088, 5.02, 19.793], [10.262, 3.395, 17.561], [4.864, 4.773, 16.708], [8.87, 4.498, 14.968], [5.682, 9.161, 11.887], [3.66, 8.502, 16.837], [6.628, 2.154, 13.744], [8.734, 4.667, 17.12], [5.454, 6.771, 12.49], [9.548, 1.264, 16.408], [2.918, 4.889, 16.836], [5.062, 5.991, 15.096], [1.812, 6.987, 18.603], [8.546, 4.473, 19.212], [6.378, 5.566, 10.768], [6.858, 5.484, 17.421]]}, "structure_after_r2SCAN": {"cell_angstrom": [10.5, 10.5, 29.0], "elements": "O Si O O Si Si O O O O O Si O Si O Si O O Si O O O O Si Si O Si O Si O Si O O O Si Si O O Si O O O Si O Si O Si Si Si O O O Si Si O O O Si O O O O O O O Si O O O O O O O O O Hf Hf O O O O O O O O Hf O O O O O O O Hf O O O O O O Hf Hf O O O O Hf O Hf Hf O O O Hf Hf O O O O Hf O O O Hf O Hf O O O Hf Hf Hf O Hf O Hf O Hf Hf Hf Hf O O Hf Sr O O O Zr O Sr Sr Sr Zr O Sr O O O O Sr O", "tags": "100000110010011000101101101111001010101110010001001100001110001000001010212211122222122112221212211112211111122111121221112122222222221111221111111111111111111111", "positions_angstrom": [[7.336, 4.235, 12.478], [5.124, 1.172, 6.205], [5.323, 3.706, 8.543], [8.865, 1.651, 5.908], [7.66, 2.62, 6.426], [10.136, 1.412, 6.878], [7.754, 0.324, 11.924], [3.73, 0.503, 10.372], [8.237, 4.099, 6.174], [4.528, 6.225, 8.549], [1.315, 8.231, 12.77], [8.641, 9.618, 8.034], [7.549, 8.554, 5.183], [3.497, 1.084, 11.937], [3.057, 2.676, 11.876], [0.167, 6.698, 8.569], [8.772, 8.165, 7.332], [3.753, 8.69, 9.01], [2.863, 9.992, 9.42], [9.89, 0.076, 7.756], [9.665, 4.267, 10.136], [4.862, 0.858, 12.689], [0.75, 8.021, 7.772], [10.37, 5.399, 11.107], [1.249, 9.552, 11.919], [2.434, 0.303, 8.068], [8.281, 5.066, 13.452], [7.564, 6.447, 14.0], [2.234, 3.618, 10.877], [3.334, 4.336, 9.921], [5.025, 7.752, 8.593], [9.002, 6.321, 5.364], [6.522, 1.566, 10.118], [10.246, 2.674, 7.906], [9.074, -0.043, 12.964], [6.013, 2.256, 8.739], [10.258, 10.202, 11.892], [3.163, 4.462, 7.145], [10.196, 2.838, 9.538], [1.332, 4.818, 11.513], [8.252, 9.862, 9.595], [3.552, 1.296, 5.824], [1.809, 5.321, 6.843], [2.265, 0.21, 12.508], [9.44, 5.14, 6.392], [1.423, 5.681, 8.396], [2.34, 0.419, 6.458], [5.942, 6.883, 13.895], [8.935, 7.883, 5.724], [7.305, 10.165, 7.31], [1.632, 9.448, 10.302], [5.465, 3.025, 15.514], [4.047, 4.688, 8.537], [1.264, 8.144, 6.223], [5.156, 1.198, 7.842], [0.493, 4.634, 6.123], [6.142, 7.829, 9.718], [7.974, 0.765, 10.39], [9.202, 1.755, 10.167], [9.471, 5.82, 7.87], [0.996, 1.225, 6.053], [10.416, 8.448, 5.32], [9.519, 5.694, 12.45], [2.024, 6.709, 5.977], [6.22, 2.295, 5.714], [6.49, 9.203, 6.262], [7.465, 2.416, 8.031], [5.609, 8.139, 7.117], [10.356, 6.759, 10.159], [2.268, 9.375, 5.936], [1.229, 2.669, 10.02], [5.518, 10.246, 5.527], [4.588, 5.038, 23.475], [3.289, 1.028, 19.516], [7.072, 10.287, 21.707], [8.547, 3.287, 23.094], [7.487, 9.06, 15.58], [5.83, 8.418, 19.864], [7.132, 0.507, 15.566], [1.822, 3.284, 21.708], [4.59, 8.536, 23.471], [7.069, 3.288, 21.711], [9.795, 3.296, 21.507], [4.59, 1.537, 23.472], [6.958, 0.106, 18.474], [5.957, 5.038, 22.002], [4.548, 10.289, 21.514], [5.147, 3.272, 18.09], [6.235, 5.123, 19.892], [1.822, 6.784, 21.71], [2.148, 1.532, 23.522], [9.842, 1.539, 23.46], [0.679, 8.76, 19.842], [0.709, 5.034, 21.993], [1.51, 9.382, 17.224], [7.402, 8.538, 23.522], [2.147, 5.032, 23.523], [0.648, 1.359, 19.966], [3.391, 8.997, 19.152], [5.725, 1.746, 19.952], [1.691, 10.302, 19.049], [0.712, 8.533, 21.991], [4.544, 6.789, 21.516], [4.738, 6.621, 18.023], [8.616, 9.095, 13.677], [7.667, 2.755, 17.282], [7.056, 3.349, 19.28], [9.227, 1.247, 13.856], [8.613, 10.363, 19.555], [0.712, 1.533, 21.99], [7.403, 1.536, 23.521], [5.936, 8.476, 14.275], [8.534, 1.894, 19.71], [6.012, 1.613, 16.844], [3.697, 3.012, 19.541], [2.148, 8.535, 23.522], [9.958, 10.381, 18.184], [7.071, 6.787, 21.712], [1.825, 10.284, 21.705], [1.569, 4.988, 17.945], [10.3, 6.148, 16.993], [8.575, 8.098, 18.928], [9.841, 5.039, 23.467], [10.301, 3.108, 19.387], [9.842, 8.536, 23.462], [8.548, 6.785, 23.095], [4.542, 3.292, 21.516], [9.795, 6.788, 21.506], [7.4, 5.037, 23.525], [3.293, 3.283, 23.1], [8.549, 10.285, 23.092], [5.96, 1.536, 22.0], [9.798, 10.288, 21.506], [3.295, 10.283, 23.098], [9.336, 8.626, 16.198], [6.81, 7.045, 18.64], [4.628, 0.238, 17.305], [3.553, 6.948, 19.567], [3.294, 6.783, 23.1], [5.96, 8.537, 22.0], [5.009, 10.325, 19.296], [1.961, 3.039, 18.55], [0.598, 4.875, 19.844], [10.456, 8.106, 17.942], [10.34, 7.38, 14.392], [6.502, 8.208, 17.012], [3.203, 4.992, 19.509], [10.401, 3.433, 17.295], [4.948, 4.814, 16.538], [8.902, 4.38, 14.756], [5.713, 9.179, 11.84], [3.819, 8.491, 16.589], [6.722, 2.154, 13.605], [8.819, 4.668, 16.899], [5.512, 6.795, 12.352], [9.694, 1.284, 16.223], [3.005, 4.906, 16.547], [5.054, 6.068, 14.936], [1.885, 6.96, 18.343], [8.686, 4.47, 18.956], [6.485, 5.614, 10.673], [6.978, 5.505, 17.164]]}, "run_times": ["melt and quench of 2 cells with the learned potential PET-MAD, 64 runs (162 atoms): 3,407 to 6,170 s each on 4 vCPUs (AMD EPYC).", "r²SCAN relaxation, 128 runs (162 atoms): 111 to 1,262 s each on 16 vCPUs (AMD EPYC, Intel Xeon).", "HSE06 single point, 4 runs (162 atoms): 439 to 702 s each on 16 vCPUs (AMD EPYC)."]}